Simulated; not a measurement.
{"formula": "Ti2PdAuAl2", "space_group": "P-6m2", "property": "magnetic ordering temperature, exchange couplings and magnons", "method": {"name": "r²SCAN linear response, with a classical Monte Carlo", "program": "The DFT code and UppASD 6.0.2"}, "notes": ["The spins are turned slightly, with all the electrons free to relax, and the energy is mapped on E = −Σ J e·e over pairs of unit vectors, so a positive J favours parallel spins.", "The Curie–Weiss temperature is much rougher than an ordering temperature, and can have the wrong sign where couplings compete.", "A coupling's neighbours are the number of such pairs that an atom of its first site has, on average.", "The values leave out spin–orbit coupling.", "The remaining notes are on the crystal's structure and ground state.", "r²SCAN can give a metal moments that are too large, or that the real one lacks, and can choose the wrong order."], "caution": "Some of these results are doubtful; see the notes after them.", "values": {"curie_temperature_K": 115, "mean_field_temperature_K": 223, "curie_weiss_temperature_K": 223, "model_keeps_the_order": true, "magnon_bandwidth_meV": 270, "mean_spins_with_what_they_induce_μB": {"Ti": 0.92}, "chief_couplings": [{"pair": "Ti–Ti", "distance_Å": 2.75, "neighbours": 1, "J_meV": 35.0}, {"pair": "Ti–Ti", "distance_Å": 2.95, "neighbours": 1, "J_meV": 15.5}, {"pair": "Ti–Ti", "distance_Å": 4.4, "neighbours": 6, "J_meV": -0.43}, {"pair": "Ti–Ti", "distance_Å": 5.3, "neighbours": 6, "J_meV": 1.1}, {"pair": "Ti–Ti", "distance_Å": 5.69, "neighbours": 2, "J_meV": -3.2}, {"pair": "Ti–Ti", "distance_Å": 7.2, "neighbours": 12, "J_meV": 0.6}]}, "structure": {"cell": {"a": 4.403, "c": 5.695}, "sites": [["Ti", "2g", 0, 0, 0.2413], ["Pd", "1c", "1/3", "2/3", 0], ["Au", "1f", "2/3", "1/3", 0.5], ["Al", "1d", "1/3", "2/3", 0.5], ["Al", "1e", "2/3", "1/3", 0]], "relaxed_in": "r²SCAN", "starting_structure": "a calculated one from the Open Quantum Materials Database"}, "ground_state": {"method": "r²SCAN", "program": "dft", "energy_above_hull_meV_per_atom": 33, "magnetic_order": "ferromagnetic"}, "notes_on_the_results": {"notes": ["In this calculation it is a metal.", "All of one atom's couplings add up to: Ti +57.6 meV. The model fades them out between 12 and 24 Å, and each sum is of the faded ones, though the chief couplings are given whole.", "In the model this order is stable against every small turn, so no spiral, canting or other order lies lower.", "Moments this small change their size as they turn, which the model leaves out, so the temperatures may be wrong by a factor of two or more. Couplings that oppose this order cancel 30% of those that favour it. The Monte Carlo's figure is sensitive to errors in that share.", "The magnons are from linear spin-wave theory without anisotropy, and the stiffness D of ħω = Dq² is 224 meV Å², the geometric mean of three principal values that run from 140 to 570. That is an exchange stiffness A of 1.7 pJ/m. But the long waves depend too much on distant couplings for that to be given as a value. The higher magnons would be broadened by the electrons' spin flips. The model holds these small moments at a fixed size, so its magnons may be far off.", "The response is on a k-mesh of 1,089 points, with a smearing of 0.1 eV.", "A metal's distant couplings converge slowly. In our test on 142 metals of up to 16 atoms, by the force theorem, a k-mesh 1.5 times as fine, with the couplings faded out by 36 Å, changed the mean-field temperature by a median 1%. It changed those stiffnesses and magnon speeds that we would give as values by a median 3%, and one in ten by over 14%, and it reversed the order's stability against small turns in 9 of the metals."]}, "run_times": {"this_property": ["r²SCAN single point (6 atoms, 180 k-points, spin-polarised, light settings): 8 s on 4 vCPUs (AMD EPYC).", "r²SCAN single point with exchange couplings (6 atoms, 1,089 k-points, spin-polarised): 5.5 min on 8 vCPUs (Intel Xeon).", "UppASD, classical Heisenberg Monte Carlo temperature scan with the model's ground state and spin waves (2 spins and 1,240 couplings per cell, supercells of some thousands of spins): 4.4 min on 4 vCPUs (AMD EPYC).", "Together these used 62 vCPU-minutes."]}}